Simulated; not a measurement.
{"formula": "Ca3MgO4", "space_group": "P4/mmm", "property": "Bader charges", "method": {"name": "r²SCAN, with Bader's analysis of the density", "program": "our DFT code", "known_error": "In our tests on over 100 crystals, our DFT code's and VASP's mean charges of an element differed by 0.01 e in the median, and by about 0.3 e at most, in perchlorates, where our DFT code's match a calculation with all the electrons."}, "notes": ["Sites are numbered by element in the order of the structure's list, and are given only where an element's atoms differ by 0.05 e or more.", "A Bader charge is not an oxidation state: in a salt it's usually smaller, and in an alloy it also counts how the atoms share the space.", "Our own script averages the atoms' charges, and gives any maximum of the density on a bond between two like atoms of a non-metal or metalloid to those atoms.", "The remaining notes are on the crystal's structure and ground state.", "The gap in r²SCAN is typically 20 to 30% too narrow, by our tests."], "values": {"mean_charges_e": {"Ca": 1.51, "Mg": 1.74, "O": -1.57}, "charges_of_unlike_sites_e": {"O1": -1.52, "O2": -1.65, "O3": -1.56}, "mean_basin_volumes_Å3": {"Ca": 11.2, "Mg": 5.4, "O": 15.9}}, "structure": {"cell": {"a": 3.323, "c": 9.293}, "sites": [["Ca", "1a", 0, 0, 0], ["Ca", "2h", 0.5, 0.5, 0.2602], ["Mg", "1b", 0, 0, 0.5], ["O", "1c", 0.5, 0.5, 0], ["O", "1d", 0.5, 0.5, 0.5], ["O", "2g", 0, 0, 0.2668]], "relaxed_in": "r²SCAN", "starting_structure": "a calculated one from the Alexandria database"}, "ground_state": {"method": "r²SCAN", "program": "our DFT code", "energy_above_hull_meV_per_atom": 90, "magnetic_order": "none"}, "run_times": {"this_property": ["Our DFT code, r²SCAN single point with Bader charges (8 atoms, 384 k-points): 15 s on 4 vCPUs (AMD EPYC)."]}}